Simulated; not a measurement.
{"formula": "PbTeO3", "space_group": "P4_1", "property": "point defect", "of": {"defect": "Te vacancy"}, "method": {"name": "HSE06 supercell at one k-point, with the atoms held where r²SCAN left them after a search in PBEsol, and corrected for its size", "program": "VASP 6.6.1, with our DFT code for the band gap and the permittivities, and pydefect 0.10.1 for the correction"}, "notes": ["Charges from +4 to −4 were calculated, in a supercell of 80 atoms whose images lie 10.7 Å apart. There, at one mean-value k-point, away from Γ, VASP relaxed 65 defect structures with PBEsol, and then, with r²SCAN, the best at each charge that the defect held. A relaxation stops, often at its first step in the second functional, once it is predicted to gain under 4 meV more in the first or 8 meV in the second, and that gain is counted. One that runs out of steps may have up to 50 meV left. The size correction (after Kumagai and Oba) uses a static permittivity of 22 to 28 by axis.", "Each charge's spin was chosen at a k-point that splits degenerate levels, and in PBEsol unless another came close there, so a higher one may be the true one. Only the nearest neighbours are listed, so longer bonds may be left out.", "In such a compound of Pb, HSE06's gap may be too wide as well as too narrow, and the levels' depths err with it.", "The remaining notes are on the crystal's structure and ground state.", "The gap in r²SCAN is typically 20 to 30% too narrow, by our tests.", "With spin–orbit coupling a gap in r²SCAN is usually too narrow, so it needn't be nearer the real one than the gap without."], "caution": "Some of these results are doubtful; see the notes after them.", "structure": {"cell": {"a": 5.363, "c": 11.998}, "sites": [["Pb", "4a", 0.2442, 0.2441, 0], ["Te", "4a", 0.2497, 0.2562, 0.4913], ["O", "4a", 0.018, 0.6143, 0.3387], ["O", "4a", 0.0634, 0.8801, 0.9521], ["O", "4a", 0.1215, 0.4773, 0.5976]], "relaxed_in": "r²SCAN", "starting_structure": "a calculated one from the Materials Project"}, "values": {"host_band_gap_eV": 3.82, "stable_charges": [1, 0, -2, -4], "further_charges_may_be_stable": true, "transition_levels": [{"charges": "+1/0", "above_valence_band_eV": 1.66, "below_conduction_band_eV": 2.16}, {"charges": "0/-2", "above_valence_band_eV": 1.76, "below_conduction_band_eV": 2.06}, {"charges": "-2/-4", "above_valence_band_eV": 2.13, "below_conduction_band_eV": 1.69}]}, "ground_state": {"method": "r²SCAN", "program": "our DFT code", "energy_above_hull_meV_per_atom": 0, "magnetic_order": "none"}, "notes_on_the_results": {"notes": ["VASP then ran HSE06 on seven of the defect's structures and on the perfect cell, with the atoms held. Those are the states that were stable in r²SCAN or might become so, and the hybrid hasn't tested any other charge. The valence-band top is the perfect cell's highest level, moved by r²SCAN's step from its k-point to the true top, and the gap of 3.8 eV is HSE06's by our DFT code. These values leave out spin–orbit coupling, which narrows the ground state's gap by 0.19 eV.", "As the Fermi level rises through the gap, the defect's charge goes from +1 to 0, then −2, then −4. (+1/0) lies 1.66 eV above the valence-band top and 2.16 eV below the conduction-band bottom. (0/−2) lies 1.76 eV above the valence-band top and 2.06 eV below the conduction-band bottom. It takes more than one electron at once (negative U), and there the charge −1 lies 0.15 eV higher. (−2/−4) lies 2.13 eV above the valence-band top and 1.69 eV below the conduction-band bottom. It takes more than one electron at once (negative U), and there the charge −3 lies 0.56 eV higher.", "Counting from the valence-band top, the study from r²SCAN's energies, in the same gap, has (+1/0) at 1.57 eV; (0/−2) at 1.65 eV; (−2/−4) at 2.08 eV.", "At a charge of −4, one O atom nearby moves 1.2 Å away from the site, and then has 3 Pb at 2.18 to 2.38 Å, while 2 other O atoms move 0.7 Å away from the site. At a charge of −2, one O atom nearby moves 2.4 Å, and then has 1 Te at 1.83 Å. At a charge of 0, with two unpaired electrons and 94% of the atoms' spin on two O, one O atom nearby moves 1.1 Å towards the site, and then has 1 O at 1.25 Å, while 2 other O atoms move 0.7 to 0.9 Å. At a charge of +1, with one unpaired electron and 79% of the atoms' spin on two O, one O atom nearby moves 2.1 Å, into the empty site, and then has 2 O at 1.36 Å.", "At a charge of 0, HSE06 leaves a force of 2.2 eV/Å, net of any in the perfect cell, on an atom, so that state might gain up to some tenths of an eV by relaxing.", "At a charge of +4 and +2 at least one starting structure didn't settle, or rearranged the whole cell, and is left out. At a charge of −2 or above, the vacancy's holes can bond the anions around it in many ways. So further starting structures brought those anions together, or moved one towards the empty site. The most promising new structures, if any, were also relaxed in r²SCAN, and count where it finds them clearly lower. A still lower one isn't ruled out.", "The study in r²SCAN has these doubts, which the hybrid hasn't tested. With the Fermi level at the conduction-band bottom, Pb on Te's site and a distant vacancy of Pb together cost 0.8 eV less, so there this vacancy may turn into such a pair."], "on_the_method": {"known_error": "This sort of defect wasn't checked systematically, but donors' levels deeper than 0.1 eV were 0.3 eV from measured ones on average, and anion vacancies' 0.5 eV."}}, "run_times": {"this_property": ["Our DFT code, r²SCAN single point (20 atoms, 36 k-points): 16 s on 4 vCPUs (Intel Xeon 6975P-C).", "Our DFT code, HSE06 single point with band energies (20 atoms, 16 k-points, bands at 3 k-points): 86 s on 16 vCPUs (Intel Xeon).", "Our DFT code, r²SCAN single point with band energies (20 atoms, 64 k-points, bands at 4 k-points): 12 s on 4 vCPUs (AMD EPYC 9R45).", "Our DFT code, r²SCAN DFPT Γ-point phonons, permittivity and Born charges with their ground state (20 atoms, 36 k-points, further k-points of its own for the field's response): 4.5 min on 4 vCPUs (Intel Xeon Platinum 8375C).", "pydefect, finite-size charge corrections, 79 runs: 1 to 5 s each on 4 vCPUs, summing to 3.0 min.", "Its runs, timed or not, include those on the perfect crystal, and the semilocal search for the defect's structures."]}}